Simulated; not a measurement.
{"formula": "InAl7N8", "space_group": "Cm", "property": "doping limits", "method": {"name": "r²SCAN supercells of the charged native defects, at one k-point, corrected for their size, and set against HSE06's band edges, with the energies of some that come near setting a limit from a larger supercell of 128 atoms", "program": "VASP 6.6.1, with our DFT code for the band edges and the permittivity, and pydefect 0.10.1 for the correction", "known_error": "Where two crystals' limits differed by 0.75 eV or more, the one with the lower value had reached the higher measured carrier density in 26 of 26 p-type pairs, mostly against three oxides, and 36 of 47 n-type ones, and in wide gaps the limits can be too hopeful by 0.7 eV or more."}, "notes": ["The limits are from vacancies of In, Al and N; interstitial In, Al and N; the antisites N on Al, N on In, Al on N, In on N and In on Al. Of the sites of Al and N, only three each were calculated. Net charges are in brackets, with any spin. With its electrons paired, each is taken at its usual charges, or, if it has none, at growing charges of both signs, up to one that is too great for it, and beyond 4 only as far as its ions' full charges lead. Unpaired electrons are tried where one of those states has a level for them. A listed state needn't be the defect's stable one anywhere in the gap, and at a high charge may include carriers that the host traps beside it. The supercell has 64 atoms, and its images lie 9.8 Å apart. There, at one mean-value k-point, away from Γ, VASP relaxed 313 defect structures with PBEsol, and then, with r²SCAN, each defect's best at each charge that it held. A relaxation stops, often at its first step in the second functional, once it is predicted to gain under 4 meV more in the first or 8 meV in the second, and that gain is counted. One that runs out of steps may have up to 50 meV left. The size correction (after Kumagai and Oba) uses a static permittivity of 8.2 to 9.5 by axis.", "A limit is the Fermi level at which the first of these native defects costs nothing, and says nothing of whether a dopant dissolves or is shallow.", "The remaining notes are on the crystal's structure and ground state.", "The gap in r²SCAN is typically 20 to 30% too narrow, by our tests."], "caution": "Some of these results are doubtful; see the notes after them.", "values": {"host_band_gap_eV": 4.53, "p_type_limit_above_valence_band_eV": 0.13, "n_type_limit_below_conduction_band_eV": 0.14, "growth_for_these_limits": "the one that needs the least gas"}, "structure": {"cell": {"a": 10.17, "b": 6.314, "c": 7.463, "beta": 132.77}, "sites": [["In", "2a", 0, 0, 0], ["Al", "2a", 0.0872, 0, 0.6678], ["Al", "2a", 0.5007, 0, 0.0077], ["Al", "2a", 0.5767, 0, 0.6676], ["Al", "4b", 0.2497, 0.2528, 0.5039], ["Al", "4b", 0.3372, 0.2498, 0.1753], ["N", "2a", 0.2086, 0, 0.0022], ["N", "2a", 0.277, 0, 0.6696], ["N", "2a", 0.6919, 0, 0.0059], ["N", "2a", 0.7505, 0, 0.6437], ["N", "4b", 0.0273, 0.2674, 0.1858], ["N", "4b", 0.4389, 0.2528, 0.5055]], "relaxed_in": "r²SCAN", "starting_structure": "an ordered model of a disordered alloy, made by putting other elements into a structure from the Materials Project or the Crystallography Open Database and relaxing it with the learned potential PET-OMat"}, "ground_state": {"method": "r²SCAN", "program": "our DFT code", "energy_above_hull_meV_per_atom": 46, "magnetic_order": "none"}, "notes_on_the_results": {"notes": ["Aligned by the mean electrostatic potential, HSE06's valence-band top lies 0.64 eV below r²SCAN's, and its conduction-band bottom 0.08 eV above r²SCAN's, whose gap is 3.81 eV with the supercell's settings. The chemical potentials are bounded by the crystal's competing phases, calculated in our DFT code with r²SCAN at 0 K, and by N₂ at 1000 K and 1 bar, with free energies from CODATA and the NIST-JANAF tables. Any lower form of its own formula is ignored. These energies put the crystal 46 meV per atom above its competing phases of other formulas, so it is taken as level with them, which narrows the chemical potentials' range or fixes them.", "With r²SCAN, VASP also relaxed the defects that come within 0.2 eV of setting a limit in a larger supercell, of 128 atoms whose images lie 12.0 Å apart, and corrected them likewise. That changed their energies by −0.09 eV for interstitial Al (3+), +0.13 eV for the N vacancy (3+), +0.42 eV for In on N (4+), +0.13 eV for the N vacancy (2+, spin 1/2), +0.10 eV for the Al vacancy (3−) and −0.11 eV for the In vacancy (3−). The results include those changes, while the structures and the other defects' energies are the first cell's. The first cell alone gave a p-type limit of 0.09 eV and an n-type limit of 0.18 eV. In our tests, doubling the cell once more moved such defects' pinning levels by 0.03 eV on average, either way, and by 0.16 at most.", "p-type limit: 0.13 eV, counted from the valence-band top into the gap. With the Fermi level there, interstitial Al (3+) costs nothing. This is with chemical potentials, counted from the elements at 0 K, of 0.00 eV for In, −3.06 eV for Al and −0.20 eV for N, in equilibrium with elemental In, solid AlN from the Materials Project and solid InN from the Materials Project. By these energies the crystal can't form from N₂ at 1000 K and 1 bar (−1.03 eV for N), so the growth that needs the least of that gas is taken, whether or not it is the best. For p-type doping it is usually the worst.", "In that growth, with the Fermi level at the valence-band top, the formation energies, in the order in which the donors would pin it, are −0.38 eV for interstitial Al (3+), −0.12 eV for the N vacancy (3+), 0.08 eV for the N vacancy (2+, spin 1/2), 0.19 eV for In on N (4+), 0.79 eV for interstitial In (3+), 1.10 eV for Al on N (4+), 1.96 eV for Al on N (5+, spin 1/2), 1.28 eV for interstitial N (3+), 2.15 eV for In on N (5+, spin 1/2), 0.49 eV for the N vacancy (+), 3.21 eV for Al on N (6+), 3.79 eV for In on N (6+), 1.30 eV for interstitial N (2+, spin 1/2), 2.16 eV for In on N (3+, spin 1/2), 3.15 eV for N on Al (3+, spin 1/2), 3.43 eV for Al on N (3+, spin 1/2), 2.95 eV for N on In (2+), 3.59 eV for interstitial In (2+, spin 1/2), 3.67 eV for N on Al (2+), 1.93 eV for interstitial N (+, spin 1), 4.72 eV for In on N (2+), 6.21 eV for Al on N (2+), 4.24 eV for N on In (+, spin 1/2), 4.68 eV for N on Al (+, spin 1/2), 6.48 eV for interstitial In (+), 6.93 eV for In on N (+, spin 3/2) and 9.32 eV for Al on N (+, spin 1/2). Where a defect costs more at a greater charge, by these energies it never takes that charge with the Fermi level in the gap. Interstitial Al (3+) has 5 N at 1.87 to 2.11 Å, and one Al atom has moved 0.9 Å away from it.", "n-type limit: 0.14 eV, counted from the conduction-band bottom into the gap. With the Fermi level there, the Al vacancy (3−) costs nothing. The mean of this limit and that from DD-RSH-CAM's edge is too near zero to tell whether n-type doping is hindered. This is in the same growth.", "In that growth, with the Fermi level at the conduction-band bottom, the formation energies, in the order in which the acceptors would pin it, are −0.43 eV for the Al vacancy (3−), −0.04 eV for the In vacancy (3−), 1.22 eV for In on Al (2−), 1.35 eV for the Al vacancy (2−, spin 1/2), 1.38 eV for the In vacancy (2−, spin 1/2), 2.80 eV for N on Al (4−), 2.38 eV for N on Al (3−, spin 1/2), 5.51 eV for N on Al (6−), 2.90 eV for interstitial N (3−), 3.88 eV for N on In (4−), 5.04 eV for N on Al (5−, spin 1/2), 3.08 eV for N on In (3−, spin 1/2), 1.05 eV for In on Al (−, spin 1/2), 6.54 eV for N on In (6−), 5.95 eV for N on In (5−, spin 1/2), 2.85 eV for interstitial N (2−, spin 1/2), 5.52 eV for the N vacancy (3−), 3.91 eV for N on Al (2−), 2.08 eV for interstitial N (−), 4.22 eV for N on In (2−), 4.63 eV for the N vacancy (2−, spin 1/2), 11.53 eV for In on N (4−), 10.36 eV for In on N (3−, spin 1/2), 14.07 eV for Al on N (4−), 4.15 eV for the N vacancy (−), 12.77 eV for Al on N (3−, spin 1/2), 8.86 eV for In on N (2−), 4.77 eV for N on Al (−, spin 1/2), 4.85 eV for N on In (−, spin 1/2), 11.37 eV for Al on N (2−), 9.28 eV for In on N (−, spin 1/2) and 11.84 eV for Al on N (−, spin 1/2). Where a defect costs more at a greater charge, by these energies it never takes that charge with the Fermi level in the gap. Around the Al vacancy (3−), its 4 nearest N (at first 1.89 to 1.92 Å away) move by 0.2 to 0.4 Å outwards.", "HSE06 often falls short in a gap this wide. DD-RSH-CAM, a hybrid whose exact exchange follows the crystal's screening in r²SCAN, puts the band edges 5.3 eV apart, by our DFT code and without spin–orbit coupling. With its edges in place of HSE06's, the same defects would give a p-type limit of 0.67 eV and an n-type limit of 0.33 eV. In our tests on four oxides and nitrides, published n-type limits lay within about 0.2 eV of DD-RSH-CAM's, and three p-type ones between the two hybrids'.", "N on Al (4+), N on In (4+) and N on In (3+) are left out, since each doesn't hold that charge here, and takes electrons from the valence band or from distant atoms. Whether a defect holds a charge was tested only in PBEsol or r²SCAN, so a state that is left out might be held with the Fermi level between r²SCAN's band edge and HSE06's. The p-type limit lies beyond r²SCAN's own band edge, so such a state could pin the Fermi level sooner."]}, "run_times": {"this_property": ["Our DFT code, r²SCAN single point (16 atoms, 63 k-points): 10 s on 4 vCPUs (AMD EPYC).", "Our DFT code, HSE06 single point (16 atoms, 32 k-points): 27 s on 16 vCPUs (AMD EPYC).", "Our DFT code, r²SCAN single point with band energies (16 atoms, 108 k-points, bands at 4 k-points): 10 s on 4 vCPUs (AMD EPYC).", "Our DFT code, r²SCAN DFPT Γ-point phonons, permittivity and Born charges with their ground state (16 atoms, 63 k-points, 63-point k-mesh for the density and further k-points of its own for the field's response): 34 s on 16 vCPUs (Intel Xeon).", "pydefect, finite-size charge corrections, 380 runs: 1 to 3 s each on 4 vCPUs, summing to 15 min.", "Our DFT code, r²SCAN DFPT permittivity and Born charges with their ground state (16 atoms, 63 k-points, 63-point k-mesh for the density and further k-points of its own for the field's response): 12 s on 16 vCPUs (AMD EPYC).", "Our DFT code, RPA@r²SCAN dielectric matrix at one q-point with its ground state (16 atoms, 4 k-points, 734 empty bands, 150 eV screening cutoff): 17 s on 16 vCPUs (AMD EPYC).", "Our DFT code, DD-RSH-CAM single point (16 atoms, 32 k-points): 27 s on 16 vCPUs (AMD EPYC).", "Its runs, timed or not, include those on the perfect crystal, and any on an element, but not those behind its hull of competing phases."]}}